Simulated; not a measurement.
{"series": "Exchange of hydroxide, oxide or water for C₂H₂O₄, to give Si(IV) with 1 × oxalate, at a net charge of q", "what_changes": "the net charge q, by protons", "about": "These values are gathered from the members' own records, and the series may have further members that aren't given here. A pair of members is compared in the methods that have both. The methods disagree on it if two put it in opposite orders, each by more than any stated margin, and it's otherwise too close to tell if one is within that margin. Signs are counted likewise. A percentage is null where the mean size is within the margin. Agreement between methods doesn't show that they're right.", "quantities": [{"quantity": "log₁₀ K of exchange, with 12 outer waters", "methods_and_checks": ["Single points in def2-TZVPD and SMD water, with any CCSD(T) in a local approximation (DLPNO) and near its basis limit, on B3LYP-D4's structures and vibrations of the lowest forms that a learned potential proposed, at 25 °C. Any CCSD(T) has ωB97M-V's outer waters. All methods share their arrangements, which scatter by about 6 kJ/mol a solute, so small differences between members may be chance. We found too few measured constants of this sort to check it. As a rough guide, this is the check of our binding constants. Against 553 binding constants that were measured, or follow from measured constants, ωB97M-V's values with 12 outer waters were 2.5 powers of ten off on average (50% of their mean size), with a mean error of +1.8."], "members": [{"member": "q = 0", "note": "[Si(OH)₄] + C₂H₂O₄ ⇌ [Si(C₂HO₄)(OH)₃(H₂O)].", "ωB97M-V": -6.1, "PBE0-D3(BJ)": -8.1, "r²SCAN-D4": -7.2, "CCSD(T)": -6.7}, {"member": "q = −1", "note": "[SiO(OH)₃]⁻ + C₂H₂O₄ ⇌ [Si(C₂O₄)(OH)₃]⁻ + H₂O.", "ωB97M-V": 5.0, "PBE0-D3(BJ)": 2.6, "r²SCAN-D4": 1.9, "CCSD(T)": 5.2}, {"member": "q = −2", "note": "[SiO₂(OH)₂]²⁻ + C₂H₂O₄ ⇌ [Si(C₂O₄)(OH)₄]²⁻.", "ωB97M-V": 9.5, "PBE0-D3(BJ)": 5.1, "r²SCAN-D4": 5.0, "CCSD(T)": 8.4}], "agreement": {"margin": 0.5, "all methods": {"on_each_member's_sign": {"agree": 3, "disagree": 0}, "on_each_pair's_order": {"agree": 3, "disagree": 0}}, "PBE0-D3(BJ) against ωB97M-V": {"on_each_member's_sign": {"agree": 3, "disagree": 0}, "on_each_pair's_order": {"agree": 3, "disagree": 0}, "mean_difference": -2.93, "mean_absolute_difference_as_percent_of_the_mean_size": 42.7, "mean_absolute_difference_in_changes_between_members_as_percent_of_their_mean_size": 15.4}, "r²SCAN-D4 against ωB97M-V": {"on_each_member's_sign": {"agree": 3, "disagree": 0}, "on_each_pair's_order": {"agree": 3, "disagree": 0}, "mean_difference": -2.9, "mean_absolute_difference_as_percent_of_the_mean_size": 42.2, "mean_absolute_difference_in_changes_between_members_as_percent_of_their_mean_size": 21.8}, "CCSD(T) against ωB97M-V": {"on_each_member's_sign": {"agree": 3, "disagree": 0}, "on_each_pair's_order": {"agree": 3, "disagree": 0}, "mean_difference": -0.5, "mean_absolute_difference_as_percent_of_the_mean_size": 9.2, "mean_absolute_difference_in_changes_between_members_as_percent_of_their_mean_size": 8.3}}}, {"quantity": "log₁₀ K of exchange, with no outer waters", "methods_and_checks": ["Single points in def2-TZVPD and SMD water, with any CCSD(T) in a local approximation (DLPNO) and near its basis limit, on B3LYP-D4's structures and vibrations of the lowest forms that a learned potential proposed, at 25 °C. Each species' form was chosen by ωB97M-V, allowing for outer waters, and so needn't be its lowest without them, or in another method. We found too few measured constants of this sort to check it. As a rough guide, this is the check of our binding constants. Against 553 binding constants that were measured, or follow from measured constants, ωB97M-V's values with no outer waters were 9.3 powers of ten off on average (185% of their mean size), with a mean error of +9.3."], "members": [{"member": "q = 0", "note": "[Si(OH)₄] + C₂H₂O₄ ⇌ [Si(C₂HO₄)(OH)₃(H₂O)].", "ωB97M-V": -7.6, "PBE0-D3(BJ)": -8.0, "r²SCAN-D4": -7.4, "LC-ωPBE-D3(BJ)": -8.1, "CCSD(T)": -8.2}, {"member": "q = −1", "note": "[SiO(OH)₃]⁻ + C₂H₂O₄ ⇌ [Si(C₂O₄)(OH)₃]⁻ + H₂O.", "ωB97M-V": 12.3, "PBE0-D3(BJ)": 12.4, "r²SCAN-D4": 12.2, "LC-ωPBE-D3(BJ)": 12.9, "CCSD(T)": 12.5}, {"member": "q = −2", "note": "[SiO₂(OH)₂]²⁻ + C₂H₂O₄ ⇌ [Si(C₂O₄)(OH)₄]²⁻.", "ωB97M-V": 22.2, "PBE0-D3(BJ)": 21.4, "r²SCAN-D4": 22.2, "LC-ωPBE-D3(BJ)": 22.4, "CCSD(T)": 21.1}], "agreement": {"margin": 0.5, "all methods": {"on_each_member's_sign": {"agree": 3, "disagree": 0}, "on_each_pair's_order": {"agree": 3, "disagree": 0}}, "PBE0-D3(BJ) against ωB97M-V": {"on_each_member's_sign": {"agree": 3, "disagree": 0}, "on_each_pair's_order": {"agree": 3, "disagree": 0}, "mean_difference": -0.367, "mean_absolute_difference_as_percent_of_the_mean_size": 3.1, "mean_absolute_difference_in_changes_between_members_as_percent_of_their_mean_size": 3.0}, "r²SCAN-D4 against ωB97M-V": {"on_each_member's_sign": {"agree": 3, "disagree": 0}, "on_each_pair's_order": {"agree": 3, "disagree": 0}, "mean_difference": 0.0333, "mean_absolute_difference_as_percent_of_the_mean_size": 0.7, "mean_absolute_difference_in_changes_between_members_as_percent_of_their_mean_size": 1.0}, "LC-ωPBE-D3(BJ) against ωB97M-V": {"on_each_member's_sign": {"agree": 3, "disagree": 0}, "on_each_pair's_order": {"agree": 3, "disagree": 0}, "mean_difference": 0.1, "mean_absolute_difference_as_percent_of_the_mean_size": 3.1, "mean_absolute_difference_in_changes_between_members_as_percent_of_their_mean_size": 3.7}, "CCSD(T) against ωB97M-V": {"on_each_member's_sign": {"agree": 3, "disagree": 0}, "on_each_pair's_order": {"agree": 3, "disagree": 0}, "mean_difference": -0.5, "mean_absolute_difference_as_percent_of_the_mean_size": 4.5, "mean_absolute_difference_in_changes_between_members_as_percent_of_their_mean_size": 4.4}}}, {"quantity": "the product's shortest bond from the centre to that ligand, in Å", "methods_and_checks": ["B3LYP-D4 in C-PCM water, with no outer waters. Each species' form was chosen by ωB97M-V, allowing for outer waters, and so needn't be its lowest without them, or in another method."], "members": [{"member": "q = 0", "note": "In [Si(C₂HO₄)(OH)₃(H₂O)].", "B3LYP-D4": 1.807}, {"member": "q = −1", "note": "In [Si(C₂O₄)(OH)₃]⁻.", "B3LYP-D4": 1.761}, {"member": "q = −2", "note": "In [Si(C₂O₄)(OH)₄]²⁻.", "B3LYP-D4": 1.94}]}]}